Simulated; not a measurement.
{"formula": "Na3Bi", "space_group": "Fm-3m", "property": "Bader charges", "method": {"name": "r²SCAN+rVV10, with Bader's analysis of the density", "program": "our DFT code", "known_error": "In our tests on over 100 crystals, our DFT code's and VASP's mean charges of an element differed by 0.01 e in the median, and by about 0.3 e at most, in perchlorates, where our DFT code's match a calculation with all the electrons."}, "notes": ["A Bader charge is not an oxidation state: in a salt it's usually smaller, and in an alloy it also counts how the atoms share the space.", "Our own script averages the atoms' charges, and gives any maximum of the density on a bond between two like atoms of a non-metal or metalloid to those atoms.", "The values leave out spin–orbit coupling.", "The remaining notes are on the crystal's structure and ground state.", "Without spin–orbit coupling, the gap in r²SCAN+rVV10 of a compound of Pb, Bi or Po can be far wider than the real one, as it is in PbTe and Bi₂Te₃.", "With spin–orbit coupling a gap in r²SCAN+rVV10 is usually too narrow, so it needn't be nearer the real one than the gap without."], "values": {"mean_charges_e": {"Na": 0.77, "Bi": -2.31}, "mean_basin_volumes_Å3": {"Na": 11.4, "Bi": 74.0}}, "structure": {"cell": {"a": 7.564}, "sites": [["Na", "4a", 0, 0, 0], ["Na", "8c", 0.25, 0.25, 0.25], ["Bi", "4b", 0.5, 0.5, 0.5]], "relaxed_in": "r²SCAN+rVV10", "starting_structure": "a calculated one from the Materials Cloud three-dimensional crystals database, as copied in the data set Massive Atomic Diversity"}, "ground_state": {"method": "r²SCAN+rVV10", "program": "our DFT code", "energy_above_hull_meV_per_atom": 10, "magnetic_order": "none"}, "notes_on_the_results": {"notes": ["The remaining notes are on the crystal's structure and ground state.", "The crystal lies 10 meV per atom above another structure of this formula, a measured one (COD 1010291) in space group P6_3/mmc."]}, "run_times": {"this_property": ["Our DFT code, r²SCAN+rVV10 single point with Bader charges (4 atoms, 7×7×7 k-mesh): 5 s on 4 vCPUs (AMD EPYC)."]}}